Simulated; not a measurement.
{"formula": "CrCoGe", "space_group": "P6_3/mmc", "property": "plasma frequency and Fermi velocity", "method": {"name": "r²SCAN", "program": "The DFT code and BoltzTraP2 26.3.1", "known_error": "In our tests on 28 metals, its plasma frequencies missed the measured ones by 13% in the median and were mostly too high, most of all in the magnets Fe and FeSn, at 1.7 and 2.6 times the measured."}, "notes": ["BoltzTraP2 interpolated the bands from 840 irreducible k-points. The sums over the Fermi surface are at 300 K, without spin–orbit coupling. The plasma frequency is Drude's, unscreened. All electrons are taken to have one mean free path λ, which isn't calculated. Correlations that make electrons heavier are left out.", "These are the figures of the magnetic order that is given, and can change much with that order.", "The remaining notes are on the crystal's structure and ground state.", "A real form can lie above another if it is made at high pressure or temperature. DFT can also misrank two forms, as r²SCAN puts rutile above anatase, and hcp Co above bcc.", "r²SCAN puts the magnetic metals Cr, Fe and Co too low in energy beside many of their compounds, so one that has been made can seem unstable, most of all where that element is among its competing phases.", "r²SCAN can give a metal moments that are too large, or that the real one lacks, and can choose the wrong order.", "r²SCAN's large moments on Cr made several metals' volumes over 5% too large in our tests."], "structure": {"cell": {"a": 4.096, "c": 5.154}, "sites": [["Cr", "2a", 0, 0, 0], ["Co", "2c", "1/3", "2/3", 0.25], ["Ge", "2d", "1/3", "2/3", 0.75]], "relaxed_in": "r²SCAN", "starting_structure": "a measured one from the Crystallography Open Database"}, "values": {"plasma_frequency_eV": 4.39, "rms_fermi_velocity_1e5_m_per_s": 3.48, "resistivity_times_mean_free_path_1e-16_ohm_m2": 10.6, "lowest_plasma_frequency_eV": 4.09, "highest_plasma_frequency_eV": 4.53, "resistivity_times_mean_free_path_along_best_axis_1e-16_ohm_m2": 10.3, "resistivity_times_mean_free_path_along_worst_axis_1e-16_ohm_m2": 11.1}, "ground_state": {"method": "r²SCAN", "program": "dft", "energy_above_hull_meV_per_atom": 41, "magnetic_order": "antiferromagnetic"}, "notes_on_the_results": {"notes": ["The plasma frequency is 4.53 eV in the ab plane and 4.09 along c, with a root mean square of 4.39.", "The resistivity times λ is 10.3 × 10⁻¹⁶ Ω m² in the ab plane and 11.1 along c, with a harmonic mean of 10.6.", "The remaining notes are on the crystal's structure and ground state.", "The crystal lies 41 meV per atom above another structure of this formula, one built by analogy in space group Pnma."]}, "run_times": {"this_property": ["r²SCAN single point with band energies, 5 runs (6 atoms, 1,440 k-points, spin-polarised): from 15 s (bands at 120 k-points) to 30 s (bands at 840 k-points) on 16 vCPUs (AMD EPYC), summing to 1.9 min.", "BoltzTraP2, band interpolation and Boltzmann transport, 3 runs (6 atoms, 12 bands): from 12 s (120 irreducible k-points) to 17 s (840 irreducible k-points) on 4 vCPUs (AMD EPYC), summing to 41 s.", "Together these used 34 vCPU-minutes."]}}